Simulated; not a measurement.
{"formula": "Ag12SnTe7", "space_group": "R-3", "property": "orbital make-up of the electronic states", "method": {"name": "r²SCAN+rVV10, with Löwdin's projections of the states", "program": "our DFT code", "known_error": "In our tests on 61 crystals, our DFT code and VASP agreed within 0.05 eV on a centre and 1 point on a share nine times in ten, but another choice of orbitals often changes a share by 10 to 60% of itself, and typically moves a centre by 0.1 eV, or by 0.3 for an early metal's d and 0.7 for a metal's p."}, "notes": ["Our DFT code projects the states on free atoms' orbitals, made orthogonal by Löwdin's method, and our own script averages over energy, so counts and shares are approximate.", "A shell's centre is the mean energy of the middle 80% of its filled states, over all its element's atoms, and its marks are the means around their 10% and 90% points. Its count includes its share of the bonds, so a formally empty shell has one too.", "Energies are from the valence-band top, and states are counted down to −12 eV, or −17 for Sn 5s, Sn 5p, Te 5s and Te 5p. A shell may have gaps between its marks, so its centre is a mean and needn't be a level. Weight in a distant band can pull a mark far out, and the centre too.", "The shares of the highest filled and the lowest empty state are means over any states that are degenerate with them. Those within 0.3 eV can differ, since a flatter band nearby can outweigh that state.", "These states are calculated without spin–orbit coupling, which would split Sn 5p and Te 5p, and could mix or swap the make-up of the band edges.", "The remaining notes are on the crystal's structure and ground state.", "r²SCAN+rVV10 puts Cu's and Ag's filled d levels too high, so such a compound's gap is typically 0.6 to 1.1 eV too narrow, and can close."], "caution": "Some of these results are doubtful; see the notes after them.", "structure": {"cell": {"a": 12.752, "c": 10.32}, "sites": [["Ag", "18f", 0.0316, 0.2642, 0.262], ["Ag", "18f", 0.0916, 0.244, 0.5607], ["Sn", "3a", 0, 0, 0], ["Te", "3b", 0, 0, 0.5], ["Te", "18f", -0.0028, 0.7992, 0.1766]], "relaxed_in": "r²SCAN+rVV10", "starting_structure": "a calculated one from the Alexandria database"}, "values": {"filled_shells": {"Ag 4d": {"electrons_per_atom": 9.9, "centre_eV": -4.75, "lower_mark_eV": -5.8, "upper_mark_eV": -3.5}, "Sn 5s": {"electrons_per_atom": 1.8, "centre_eV": -6.29, "lower_mark_eV": -9.4, "upper_mark_eV": -0.8}, "Sn 5p": {"electrons_per_atom": 2.0, "centre_eV": null, "lower_mark_eV": null, "upper_mark_eV": -1.4}, "Te 5s": {"electrons_per_atom": 1.8, "centre_eV": -11.63, "lower_mark_eV": -12.2, "upper_mark_eV": -7.0}, "Te 5p": {"electrons_per_atom": 4.6, "centre_eV": -3.07, "lower_mark_eV": -6.0, "upper_mark_eV": -0.8}}, "shares_within_0.3_eV_of_the_valence_band_top_percent": {"Te 5p": 68, "Ag 4d": 12, "Sn 5s": 8, "Te 5s": 1, "Sn 5p": 1, "the rest": 10}, "shares_within_0.3_eV_of_the_conduction_band_bottom_percent": {"Te 5p": 23, "Ag 4d": 6, "Te 5s": 4, "Sn 5p": 3, "Sn 5s": 2, "the rest": 62}, "shares_of_the_highest_filled_state_percent": {"Te 5p": 72, "Ag 4d": 14, "Sn 5s": 10, "the rest": 4}, "shares_of_the_lowest_empty_state_percent": {"Te 5p": 16, "Te 5s": 6, "Ag 4d": 5, "Sn 5p": 4, "the rest": 68}}, "ground_state": {"method": "r²SCAN+rVV10", "program": "our DFT code", "energy_above_hull_meV_per_atom": 80, "magnetic_order": "none"}, "notes_on_the_results": {"notes": ["Part of Sn 5p lies far down, among the s bands, which pull its lower mark down to −10.9 eV, and can pull its centre too, which comes out at −4.12 eV, so neither is given as a value.", "The rest of the states lies in shells that aren't named, such as most elements' outer s, or in no orbital, as between the atoms. At the conduction-band bottom it is so large that the named shells are a poor description. Most metals' empty p shells aren't projected on, so their neighbours' counts and shares take in part of that weight."]}, "run_times": {"this_property": ["Our DFT code, r²SCAN+rVV10 single point with density of states (20 atoms, 4×4×4 k-mesh, 8×8×8 k-mesh for the density of states): 63 s on 16 vCPUs (Intel Xeon)."]}}